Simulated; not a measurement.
{"property": "adsorption energy", "adsorbate": "BuSH", "adsorbate_name": "butanethiol", "adsorbate_formula": "C4H10S", "surface": "α-quartz SiO₂(0001) with 9.7 geminal silanols per nm²", "series": ["Adsorption of H2S and the thiols, RSH, on α-quartz SiO₂(0001) with 9.7 geminal silanols per nm², changing the group R", "Adsorption of BuSH on hydroxylated SiO₂, changing its form and face"], "definition": "The energy of the slab with one adsorbate, less those of the relaxed clean slab and the free adsorbate, so that a negative one means binding. It has no zero-point, thermal or spin–orbit term.", "method": "Plane-wave PAW DFT, with a dipole correction and Gaussian smearing of 0.01 eV, extrapolated to none. r²SCAN+rVV10 relaxed the slabs at a cutoff of 570 eV with the Γ point. rev-vdW-DF2, RPBE-D3, HSE06-D3 and ωB97M-V are self-consistent single points on those structures, at 510 eV (570 for ωB97M-V). D3 is the dftd3 library's, with zero damping for RPBE and Becke–Johnson damping for HSE06. The free adsorbate is in a box, at Γ, relaxed from a conformer that the learned potential OrbMol chose. The DFT code's cutoffs are the middle of a smooth edge, and its single points have its search for lower electronic states. The slab's runs have no spin, and that with the adsorbate was tested for a magnetic state.", "slab": "The slab was cut from the bulk crystal, with five planes of Si. Its lowest layers are held at the bulk's places, and their cut bonds are capped with OH. Its top was annealed with the learned potential PET-MAD-S 1.6, and r²SCAN+rVV10 then chose among several forms. Its cell has 35 Si, 84 O and 28 H, and one adsorbate on one side, which is 0.70 per nm².", "search": "The learned potential PET-MAD with D3 and another learned potential proposed poses from 240 starts and 48 further moves. DFT took a few steps in 10 trials, and went on to relax 4. The search was for the whole molecule, and didn't look for its reactions, whose products may lie much lower. Starts were put in contact, so a barrier may lie between the gas and a structure here.", "known_errors": "Against 14 measured energies of small molecules on hydroxylated silica, r²SCAN+rVV10 failed our check. It missed them by 0.51 eV on average (95% of their mean), mostly binding too strongly, and changes between like cases by 0.30 eV (326%). The other methods' errors in the energies were 83% in rev-vdW-DF2, 78% in RPBE-D3, 101% in HSE06-D3 and 93% in ωB97M-V. All but one of those cases set a powder against the best site of a small patch of glass, which has deep hollows and strained Si. They leave out additions across a Si–O bond, by a rule made after the first results. On quartz, the one crystal, r²SCAN+rVV10's error was 5%. In 76 adsorptions of molecules on silicon and, less often, its oxide and nitride, mostly weak ones, the mean differences from our values corrected to CCSD(T) were 8% (0.05 eV) for r²SCAN+rVV10, 10% for rev-vdW-DF2, 12% for ωB97M-V, 15% for RPBE-D3 and 17% for HSE06-D3. In 70 random cases, two searches that were at least as thorough as this one differed by over 0.05 eV in five (by up to 1.2 eV, or about 50%), and in a sixth only one of them found a minimum with the molecule whole. So a lower structure is missed in a few per cent or more. In 25 cases, 1.3 to 2 times the area moved the energy by 0.02 eV on average (1%), and 0.19 at most. In 27 cases on nine crystalline faces, a slab half as thick again moved it by 0.01 eV on average (1%) and 0.08 at most, but on rutile TiO₂(110) the thickness moved it by up to 0.3 eV (12%).", "adsorption_energy_eV": {"r²SCAN+rVV10": -0.51, "rev-vdW-DF2": -0.46, "RPBE-D3": -0.44, "HSE06-D3": -0.53, "ωB97M-V": -0.46}, "agreement": "The 5 functionals agree on the sign. They span 0.09 eV, or 18% of r²SCAN+rVV10's value.", "log10_of_the_desorption_rate_per_s": {"about": "Only an estimate, which takes the binding energy for the barrier. Its prefactor of 1e16 per second is assumed, and could be off by two or three powers of ten. Each 0.1 eV of error in the energy is about another, and r²SCAN+rVV10 mostly binds too strongly, so the true rate is probably higher, and may lie outside the range. A reaction may come first.", "150 °C": {"r²SCAN+rVV10": 10, "range_over_the_functionals": [10, 11]}, "300 °C": {"r²SCAN+rVV10": 12, "range_over_the_functionals": [11, 12]}}, "in_r²SCAN+rVV10": {"geometry": {"about": "A bond here is a distance within 0.4 Å of the sum of two covalent radii, or 0.3 Å with H.", "binding": "No atom of it is within bonding distance of the surface. It accepts 1 hydrogen bond.", "hydrogen_bonds_ang": [{"surface O–H···S": 2.13}], "height_of_its_lowest_C_over_the_outermost_O_ang": 2.6, "largest_move_in_the_slab_but_for_H_ang": {"O": 0.3}, "shortest_distance_to_its_periodic_images_ang": 6.71}, "parts_of_the_energy_eV": {"straining_the_slab": 0.24, "straining_the_adsorbate": 0.01, "joining_the_two_in_those_shapes": -0.76}, "rVV10's_term_within_the_whole_eV": -0.27, "bader_charges_e": {"net_on_the_adsorbate's_atoms": 0.07, "at_its_closest_bonds_before_and_after": {"surface H (which had bonds to 1 O)": [0.64, 0.61], "adsorbate S (which had bonds to 1 C and 1 H)": [0.0, -0.04]}}, "dipole_of_the_free_adsorbate_debye": 1.87, "shift_of_the_vacuum_level_on_adsorption_eV": -0.22, "other_relaxed_structures": [{"binding": "No atom of it is within bonding distance of the surface, and it has no ordinary hydrogen bond.", "energy_from_the_same_zero_eV": -0.47}, {"binding": "No atom of it is within bonding distance of the surface. It donates 1 hydrogen bond and accepts 1 hydrogen bond.", "energy_from_the_same_zero_eV": -0.47}], "structure": {"about": "In Å, from the slab's nearest atom, with z along the outward normal.", "cell_ang": [[12.878, 0.0, 0.0], [-6.439, 11.153, 0.0], [0.0, 0.0, 30.0]], "adsorbate": ["C -4.69 3.61 2.32", "C -3.24 3.25 2.03", "C -2.98 1.75 2.14", "C -1.60 1.41 1.60", "S -1.15 -0.35 1.76", "H -5.36 3.11 1.62", "H -4.99 3.30 3.33", "H -4.86 4.69 2.24", "H -2.58 3.79 2.72", "H -2.98 3.59 1.03", "H -3.07 1.42 3.17", "H -3.73 1.21 1.56", "H -0.82 1.94 2.14", "H -1.52 1.69 0.54", "H -2.14 -0.82 0.98"], "nearest_atoms_of_the_slab": ["H 0.00 0.00 0.00", "O -3.02 -0.26 -1.11", "H -4.09 3.67 -1.05", "H -3.40 -1.17 -1.09", "O -3.67 4.55 -1.21", "H 0.63 2.07 -0.96", "H -1.69 4.91 -0.91", "O 0.47 0.39 -0.78", "O -4.47 2.01 -0.95", "H -5.42 1.80 -0.93", "O -2.26 1.86 -2.37", "O -3.54 -2.92 -0.89", "Si -3.57 1.02 -1.90", "O 0.98 2.98 -1.14", "O -0.73 5.09 -0.88", "O -5.33 6.69 -0.89", "H -4.49 -3.15 -0.91", "O -7.36 1.37 -1.20", "Si 0.20 4.19 -1.88", "H -6.29 6.50 -0.90"]}}, "orbital_levels_from_the_vacuum_eV": {"about": "A thin slab's edges differ from a thick crystal's, and may be those of either face. An empty level within 1.2 eV of the vacuum is left out.", "r²SCAN+rVV10": {"clean_slab_over_the_whole_zone": {"highest_filled": -8.37, "lowest_empty": -1.91}, "free_adsorbate": {"highest_filled": -5.72}, "with_the_adsorbate_on_the_mesh": {"highest_filled": -6.46, "lowest_empty": -1.69, "shares_of_those_on_the_adsorbate": [0.86, 0.02]}}, "HSE06": {"clean_slab_over_the_whole_zone": {"highest_filled": -9.29, "lowest_empty": -1.64}, "free_adsorbate": {"highest_filled": -6.34}, "with_the_adsorbate_on_the_mesh": {"highest_filled": -7.04, "lowest_empty": -1.42, "shares_of_those_on_the_adsorbate": [0.86, 0.03]}}}, "runs_below": "They are those on the slab with its adsorbate, and any that ran out of memory. The references' had like inputs, and are left out with their warnings. The first steps were stopped after six on purpose, which the DFT code can call a failure.", "run_times": ["relaxations with a learned potential, and not DFT (162 atoms): 37 s on one shared H100.", "search for poses with the learned potential PET-MAD-S 1.6.0 and D3 (162 atoms): 1,783 s on 16 vCPUs (AMD EPYC).", "r²SCAN+rVV10 first steps from several poses in the DFT code, 3 runs (162 atoms): 134 to 358 s each on 8 vCPUs (AMD EPYC).", "r²SCAN+rVV10 relaxation, 4 runs (162 atoms): 33 to 436 s each on 8 vCPUs (AMD EPYC, Intel Xeon).", "r²SCAN+rVV10 single point, 4 runs (162 atoms): 104 to 340 s each on 8 vCPUs (AMD EPYC, Intel Xeon).", "rev-vdW-DF2 and RPBE single points (162 atoms): 77 s on 8 vCPUs (Intel Xeon).", "HSE06 single point (162 atoms): 437 s on 8 vCPUs (AMD EPYC).", "run in the DFT code that needed more memory: 423 s on 8 vCPUs (AMD EPYC).", "ωB97M-V single point (162 atoms): 472 s on 16 vCPUs (AMD EPYC)."]}